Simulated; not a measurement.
{"formula": "Fe2CoAl", "space_group": "F-43m", "property": "magnetocrystalline anisotropy and orbital moments", "method": {"name": "r²SCAN with spin–orbit coupling, by second variation with a local stand-in for r²SCAN's exchange–correlation kernel in the spins' response", "program": "dft", "known_error": "We haven't tested its orbital moments against measurements."}, "notes": ["Orbital moments are means over a site's atoms, within atomic spheres, in second variation, and positive where parallel to the atom's spin.", "The finest k-mesh has 729 points, with 39 empty bands and a smearing of 0.1 eV.", "An element's sites are numbered as they come in the structure.", "The remaining notes are on the crystal's structure and ground state.", "r²SCAN puts the magnetic metals Cr, Fe and Co too low in energy beside many of their compounds, so one that has been made can seem unstable, most of all where that element is among its competing phases.", "r²SCAN can give a metal moments that are too large, or that the real one lacks, and can choose the wrong order."], "structure": {"cell": {"a": 5.714}, "sites": [["Fe", "4a", 0, 0, 0], ["Fe", "4c", 0.25, 0.25, 0.25], ["Co", "4b", 0.5, 0.5, 0.5], ["Al", "4d", 0.75, 0.75, 0.75]], "relaxed_in": "r²SCAN", "starting_structure": "a calculated one from the Open Quantum Materials Database"}, "values": {"anisotropy_constant_MJ_per_m3": null, "spin_magnetisation_T": 1.53, "orbital_moments_μB": {"spins along a": {"Fe1": 0.07, "Fe2": 0.036, "Co": 0.069, "Al": 0.002}}}, "ground_state": {"method": "r²SCAN", "program": "dft", "energy_above_hull_meV_per_atom": 69, "magnetic_order": "ferromagnetic"}, "notes_on_the_results": {"notes": ["Spin–orbit coupling is added to the collinear state by second variation. In r²SCAN the spin moments within atomic spheres are Fe1 2.38, Fe2 2.76, Co 1.50, Al −0.10 μB.", "The crystal and its order are cubic, so to second order in the coupling no direction is favoured. The fourth-order constant that is left isn't calculated. In a metal it is usually some hundredths of a MJ/m³, but can be much more where an atom has a large orbital moment."]}, "run_times": {"this_property": ["r²SCAN single point with force-theorem magnetic anisotropy (4 atoms, 9×9×9 k-mesh, spin-polarised): 22 s on 4 vCPUs (AMD EPYC)."]}}